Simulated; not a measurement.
{"formula": "Cs5Tl2Br12", "space_group": "P-1", "property": "magnetic ground state among collinear orders", "method": {"name": "r²SCAN+rVV10", "program": "dft", "known_error": "On insulators without a U in our tests, it told rightly whether a magnet has a net moment or is an antiferromagnet in 124 of 135, missed measured ordered moments by 0.4 μB on average, and gave an order to 9 of 22 that really have none. Its competing phases and elements may have used any of our builds. Put on one zero, their energies agreed within 0.13 meV per atom in nine of ten, but about one magnetic run in fifty ended in another state."}, "notes": ["The moments are spins alone, and a site's is that within a sphere whose radius is about 0.4 of its atom's shortest bond.", "A label such as Br2 counts that element's sites, in the structure's order.", "The values with spin–orbit coupling rest on a further run, with no atom moved and the spins started along c. All the others leave it out.", "Where the moments lie on non-metals, the gap in r²SCAN+rVV10 can be far narrower than a hybrid functional's."], "caution": "Some of these results are doubtful; see the notes after them.", "structure": {"cell": {"a": 10.472, "b": 9.54, "c": 10.2, "alpha": 66.55, "beta": 74.63, "gamma": 58.86}, "sites": [["Cs", "1a", 0, 0, 0], ["Cs", "2i", 0.2818, 0.1972, 0.4182], ["Cs", "2i", 0.3661, 0.2946, 0.8907], ["Tl", "2i", 0.2348, 0.73, 0.3977], ["Br", "2i", 0.0626, 0.06, 0.2956], ["Br", "2i", 0.0555, 0.5627, 0.0672], ["Br", "2i", 0.1219, 0.5417, 0.59], ["Br", "2i", 0.3243, 0.6073, 0.1836], ["Br", "2i", 0.3807, 0.9637, 0.8059], ["Br", "2i", 0.4397, 0.7247, 0.4998]], "relaxed_in": "r²SCAN+rVV10", "starting_structure": "a calculated one from the Alexandria database"}, "values": {"magnetic_order": "ferromagnetic", "kind_of_order_is_decided_in_this_method": false, "net_moment_μB_per_formula_unit": 1.0, "magnetisation_T": 0.015, "site_moments_μB": {"Br2": 0.39}, "with_spin_orbit": {"sizes_of_spin_moments_μB": {"Br": {"from": 0.0, "to": 0.39}}, "net_spin_moment_μB_per_formula_unit": 0.99}, "without_it_on_the_same_k_points": {"sizes_of_spin_moments_μB": {"Br": {"from": 0.0, "to": 0.39}}, "net_spin_moment_μB_per_formula_unit": 1.0}, "list_of_orders": [{"order": "spins opposed in all of the Br2–Br2 pairs at 7.39 Å, all at 8.27 Å and none at 8.54 Å", "energy_meV_per_magnetic_atom": -0.4}, {"order": "spins opposed in all of the Br2–Br2 pairs at 7.39 Å, all at 8.27 Å and all at 8.54 Å", "energy_meV_per_magnetic_atom": -0.4}, {"order": "spins opposed in all of the Br2–Br2 pairs at 7.39 Å, none at 8.27 Å and all at 8.54 Å", "energy_meV_per_magnetic_atom": -0.4}, {"order": "spins opposed in all of the Br2–Br2 pairs at 7.39 Å, none at 8.27 Å and none at 8.54 Å", "energy_meV_per_magnetic_atom": -0.4}, {"order": "parallel spins", "energy_meV_per_magnetic_atom": 0}]}, "ground_state": {"method": "r²SCAN+rVV10", "program": "dft", "energy_above_hull_meV_per_atom": 109}, "notes_on_the_results": {"notes": ["By their coarse meshes of k-points, the list's energies can be several meV off.", "The lowest orders that were compared lie within 1 meV per magnetic atom of each other, so in this method the crystal would order only below about 10 K, if at all, unless other pairs of spins couple more strongly.", "The crystal's relaxation moved far from the starting structure.", "The magnetic order is undecided, since the lowest states are too close to rank with confidence. One of them has opposed spins and no net moment, and the values are for another.", "No state is clearly lower than this one, of those found from 22 collinear starts. The list's distances and energies, per magnetic atom, are from rougher runs with fewer k-points, on the structure relaxed from parallel spins. With the full k-points, and relaxed only where that promised a gain, the best other state lies 0.2 meV per magnetic atom lower. That is so slight that parallel spins are shown by convention. The gap depends on the order: in r²SCAN+rVV10 and on the same k-points, another state, with opposed spins and no net moment, has a gap that is 0.08 eV wider. The list leaves out further states, from 0.0 up. The atoms that count as magnetic here are 1/6 of the Br."]}}